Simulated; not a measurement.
{"formula": "GaAl2Sb3", "space_group": "Cc", "property": "point defect", "of": {"defect": "Mg on Al's site", "site": ["Al", "4a", 0.0005, 0.4165, 1.0003]}, "method": {"name": "r²SCAN+rVV10 supercell at one k-point, searched from several starting structures in PBEsol, corrected for its size, and set against HSE06's band edges", "program": "VASP 6.6.1, with our DFT code for the band edges and the permittivity, and pydefect 0.10.1 for the correction", "known_error": "Twenty-four acceptors' levels were 0.26 eV from measured ones on average, and mostly too deep; formation energies were 0.5 eV off for Schottky and Frenkel pairs, nearly all in halides, and a like calculation of neutral oxygen vacancies was 0.8 eV off."}, "notes": ["Charges from +1 to −1 were calculated, in a supercell of 48 atoms whose images lie 11.5 Å apart. There, at one mean-value k-point, away from Γ, VASP relaxed seven defect structures with PBEsol, and then, with r²SCAN+rVV10, the best at each charge that the defect held. A relaxation stops, often at its first step in the second functional, once it is predicted to gain under 4 meV more in the first or 8 meV in the second, and that gain is counted. One that runs out of steps may have up to 50 meV left. The size correction (after Kumagai and Oba) uses a static permittivity of 12.7 to 12.8 by axis. Of two sites it is on the one that is lowest at a charge of −1, by 0.01 eV in PBEsol. Its other charges were started only there, and on another site its levels may differ.", "Only the nearest neighbours are listed, so longer bonds may be left out.", "The remaining notes are on the crystal's structure and ground state.", "The gap in r²SCAN+rVV10 is typically 20 to 30% too narrow, by our tests.", "With spin–orbit coupling a gap in r²SCAN+rVV10 is usually too narrow, so it needn't be nearer the real one than the gap without."], "structure": {"cell": {"a": 7.518, "b": 13.024, "c": 7.519, "beta": 109.38}, "sites": [["Ga", "4a", 0, 0.0828, 0], ["Al", "4a", -0.0003, 0.2496, 0.5], ["Al", "4a", 0.0005, 0.4165, 1.0003], ["Sb", "4a", 0.1244, 0.0826, 0.3736], ["Sb", "4a", 0.1244, 0.2489, 0.8752], ["Sb", "4a", 0.1266, 0.4166, 0.3756]], "relaxed_in": "r²SCAN+rVV10", "starting_structure": "a calculated one from the Alexandria database"}, "values": {"host_band_gap_eV": 1.58, "stable_charges": [0, -1], "transition_levels": [{"charges": "0/-1", "above_valence_band_eV": 0.03, "below_conduction_band_eV": 1.56, "kind": "shallow acceptor"}], "formation_energy_with_fermi_level_at_valence_band_top_eV": {"0": 0.94, "-1": 0.97}, "formation_energy_with_fermi_level_in_mid_gap_eV": 0.18, "growth_for_these_energies": {"favours_the_defect": "most", "chemical_potentials_from_elements_at_0_K_eV": {"Mg": -0.82, "Al": -0.47}, "in_equilibrium_with": ["elemental Sb", "solid GaSb from the Materials Project", "solid Mg₃Sb₂ from the Materials Project"]}}, "ground_state": {"method": "r²SCAN+rVV10", "program": "our DFT code", "energy_above_hull_meV_per_atom": 3, "magnetic_order": "none"}, "notes_on_the_results": {"notes": ["Aligned by the mean electrostatic potential, HSE06's valence-band top lies 0.18 eV below r²SCAN+rVV10's, and its conduction-band bottom 0.15 eV above r²SCAN+rVV10's, whose gap is 1.25 eV with the supercell's settings. These values leave out spin–orbit coupling, which narrows the ground state's gap by 0.21 eV. Unless it is said below, a deep level stays put while those edges move, so its depth changes by that edge's shift.", "The level (0/−1) is shallow: no deeper state of its hole was found by a search that began in PBEsol, and a hydrogen-like model with a calculated band mass of 0.34 free-electron masses binds it by roughly 0.029 eV.", "At a charge of −1, it has 4 Sb at 2.73 Å, where Al had 4 Sb at 2.66 Å.", "These energies put the crystal 3 meV per atom above its competing phases of other formulas, which is within the functional's error, so it is taken as level with them, which narrows the chemical potentials' range or fixes them.", "With the Fermi level less than 0.61 eV below the conduction-band bottom its energy is below zero, so it would form until it had pushed the Fermi level back."]}, "run_times": {"this_property": ["Our DFT code, r²SCAN single point, 2 runs (12 atoms): 10 s (3×3×3 k-mesh) and 43 s (5×5×5 k-mesh) on 4 vCPUs.", "Our DFT code, r²SCAN single point with band energies (12 atoms, 3×3×3 k-mesh, bands at 76 k-points): 12 s on 16 vCPUs (Intel Xeon).", "Our DFT code, r²SCAN single point with band energies, 4 runs (12 atoms): from 11 s (3×3×3 k-mesh, bands at 9 k-points) to 20 s (4×4×4 k-mesh, bands at 4 k-points) on 4 vCPUs (AMD EPYC), summing to 67 s.", "Our DFT code, HSE06 single point with band energies (12 atoms, 36 k-points, bands at 2 k-points): 2.2 min on 16 vCPUs (AMD EPYC).", "Our DFT code, r²SCAN DFPT Γ-point phonons, permittivity and Born charges with their ground state (12 atoms, 4×4×4 k-mesh, 6×6×6 k-mesh for the density and further k-points of its own for the field's response): 4.3 min on 16 vCPUs (AMD EPYC).", "pydefect, finite-size charge corrections, 6 runs: 2 to 3 s each on 4 vCPUs (Intel Xeon), summing to 13 s.", "Its runs, timed or not, include those on the perfect crystal, and any on an element, but not those behind its hull of competing phases."]}}